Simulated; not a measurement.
{"formula": "Fr2KAs", "space_group": "P6_3/mmc", "property": "refractive index and optical absorption", "method": {"name": "r²SCAN+rVV10 by independent particles, moved to HSE06's gap, without excitons, local fields, phonons or spin–orbit coupling", "program": "dft", "known_error": "In our tests on 54 crystals with direct gaps over 1.2 eV, it missed the refractive index measured below the gap by 3% on average, while Abbe numbers were about a quarter too high, and absorption near the edge was often only half the measured."}, "notes": ["The remaining notes are on the crystal's structure and ground state.", "Rough estimates, from structures that learned potentials relaxed, put some other structures of this formula higher, and DFT didn't calculate them.", "Nearly all the compounds of Fr from which the hull is built are copies of like elements' compounds, so a missing competing phase is likelier than usual."], "caution": "Some of these results are doubtful; see the notes after them.", "values": {"refractive_index_at_long_wavelengths": 2.85, "electronic_permittivity": 8.15, "refractive_index_at_589_nm": 1.2, "refractive_index_at_589_nm_by_polarisation": {"across c": 0.97, "along c": 1.56}, "birefringence_at_long_wavelengths": 0.142, "birefringence_at_589_nm": 0.591, "abbe_number": null, "onset_of_direct_absorption_at_1_per_μm_eV": 0.67, "onset_above_band_gap_eV": 0.36, "onset_of_direct_absorption_at_10_per_μm_eV": 1.59, "direct_absorption_at_589_nm_per_μm": 24, "efficiency_of_an_ideal_solar_cell_0.5_μm_thick_by_direct_absorption_percent": 4.6}, "structure": {"cell": {"a": 5.903, "c": 12.011}, "sites": [["Fr", "4f", "1/3", "2/3", 0.5868], ["K", "2b", 0, 0, 0.25], ["As", "2c", "1/3", "2/3", 0.25]], "relaxed_in": "r²SCAN+rVV10", "starting_structure": "a guess, made by putting other elements into another crystal's structure, with its cell estimated from like compounds, by learned potentials and a fit to DFT's volumes"}, "ground_state": {"method": "r²SCAN+rVV10", "program": "dft", "energy_above_hull_meV_per_atom": 0, "magnetic_order": "none"}, "notes_on_the_results": {"notes": ["Every transition is moved up by 0.25 eV, which makes the least direct gap 0.52 eV, as in HSE06. The band gap in HSE06 is 0.31 eV, and without phonons nothing is absorbed between the two.", "The transition across r²SCAN+rVV10's least direct gap, at Γ, is forbidden or nearly so: its Kane energy 2|p|²/m is under 0.01 eV. The first transition at that point whose mean Kane energy is 1 eV or more lies 0.06 eV higher.", "Some polarisation reaches 1 per μm at 0.59 eV, and at 0.84 eV all of them do, a spread of 0.26 eV. By axis, it is first reached at 0.84 eV across c and 0.59 eV along c.", "Up to 8 eV, the mean ε₂, smoothed by 0.1 eV, has peaks of 13 at 1.9 eV, 4.8 at 2.4 eV, 8.6 at 3.7 eV and 2.1 at 7.1 eV.", "Light of 589 nm lies above the direct gap, so the index there is the real part of a complex one, which we haven't tested and which can change fast with the wavelength. The mean index doesn't rise from 656 nm to 486, where it is 3.02 and 1.44, so it has no Abbe number.", "Sunlight (AM1.5G) offers 68.8 mA/cm² above the band gap of 0.31 eV, of which a film 500 nm thick on a mirror, with no reflection at its front, absorbs 59.3 by direct transitions. With only the radiative loss of a perfect absorber with that gap, a film's efficiency would be 4.6%.", "Spin–orbit coupling, which is left out, narrows the least direct gap by 0.12 eV, and may move the onsets by as much. A solar cell's efficiency could be far from this one.", "The onsets share the error of HSE06's gap. In our tests on 27 semiconductors to which it gave under 1 eV, HSE06 missed the measured gap by 0.2 eV on average.", "The remaining notes are on the crystal's structure and ground state.", "In r²SCAN+rVV10, a gap as narrow as this crystal's is often half the real one, or less."]}, "run_times": {"this_property": ["HSE06 single point with band energies, 2 runs (8 atoms, 75 k-points): 26 s (bands at 5 k-points) and 37 s (bands at 3 k-points) on 32 vCPUs (Intel Xeon).", "r²SCAN+rVV10 single point with independent-particle optics, 2 runs (8 atoms, 256 k-points): 29 s (1 k-point for the optics, 13 empty bands) and 7.9 min (60 empty bands, k·p interpolation between the k-points) on 4 vCPUs (AMD EPYC).", "Together these used 67 vCPU-minutes."]}}